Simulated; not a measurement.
{"formula": "La3Au4Ga2", "space_group": "C2/m", "property": "orbital make-up of the electronic states", "method": {"name": "r²SCAN, with Löwdin's projections of the states", "program": "our DFT code", "known_error": "In our tests on 61 crystals, our DFT code and VASP agreed within 0.05 eV on a centre and 1 point on a share nine times in ten, but another choice of orbitals often changes a share by 10 to 60% of itself, and typically moves a centre by 0.1 eV, or by 0.3 for an early metal's d and 0.7 for a metal's p."}, "notes": ["Our DFT code projects the states on free atoms' orbitals, made orthogonal by Löwdin's method, and our own script averages over energy, so counts and shares are approximate.", "A shell's centre is the mean energy of the middle 80% of its filled states, over all its element's atoms, and its marks are the means around their 10% and 90% points. Its count includes its share of the bonds, so a formally empty shell has one too.", "Energies are from the Fermi level, and states are counted down to −12 eV, or −17 for La 5d, Ga 4s and Ga 4p. A shell may have gaps between its marks, so its centre is a mean and needn't be a level. Weight in a distant band can pull a mark far out, and the centre too.", "Densities of states are of both spins, and are converged to about 5%, except beside narrow peaks and in dips. Those at the Fermi level are averaged over about 0.1 eV, so beside a steep edge they take in its tail.", "The rest of the states lies in shells that aren't named, such as most elements' outer s, or in no orbital, as between the atoms. Most metals' empty p shells aren't projected on, so their neighbours' counts and shares take in part of that weight.", "The d shell of La is wide enough to take in part of the neighbours' states, so its weight in the filled states and at the Fermi level can be too high.", "The f shell of La is empty in the free atom, so its count is mixed in from other states, and its weight in the filled states and at the Fermi level depends much on the projection.", "These states are calculated without spin–orbit coupling, which would split Au 5d."], "values": {"filled_shells": {"La 5d": {"electrons_per_atom": 2.1, "centre_eV": -2.62, "lower_mark_eV": -6.3, "upper_mark_eV": -0.3}, "La 4f": {"electrons_per_atom": 0.2, "centre_eV": -1.96, "lower_mark_eV": -5.3, "upper_mark_eV": -0.1}, "Au 5d": {"electrons_per_atom": 9.5, "centre_eV": -4.9, "lower_mark_eV": -5.8, "upper_mark_eV": -3.9}, "Ga 4s": {"electrons_per_atom": 1.3, "centre_eV": -6.37, "lower_mark_eV": -8.0, "upper_mark_eV": -2.1}, "Ga 4p": {"electrons_per_atom": 2.3, "centre_eV": -2.33, "lower_mark_eV": -5.5, "upper_mark_eV": -0.3}}, "states_at_the_fermi_level_per_eV_per_atom": 0.72, "mean_states_per_eV_per_atom_in_ranges_from_the_fermi_level": {"−1.5 to 0 eV": 0.55, "−0.3 to 0 eV": 0.63, "0 to 0.3 eV": 0.66, "0 to 1.5 eV": 0.65}, "shares_at_the_fermi_level_percent": {"La 5d": 40, "Ga 4p": 31, "La 4f": 7, "Au 5d": 5, "Ga 4s": 1, "the rest": 16}, "states_at_the_fermi_level_per_eV_per_atom_of_its_element": {"La 5d": 0.86, "La 4f": 0.15, "Au 5d": 0.084, "Ga 4s": 0.043, "Ga 4p": 1.01}}, "structure": {"cell": {"a": 11.171, "b": 4.634, "c": 8.902, "beta": 112.34}, "sites": [["La", "2a", 0, 0, 0], ["La", "4i", 0.3493, 0, 0.3214], ["Au", "4i", 0.0814, 0, 0.401], ["Au", "4i", 0.2853, 0, 0.9343], ["Ga", "4i", 0.3616, 0, 0.6905]], "relaxed_in": "r²SCAN", "starting_structure": "a calculated one from the Alexandria database"}, "ground_state": {"method": "r²SCAN", "program": "our DFT code", "energy_above_hull_meV_per_atom": 17, "magnetic_order": "none"}, "notes_on_the_results": {"notes": ["Within 1.5 eV of the Fermi level the density of states, per eV and atom and averaged over about 0.1 eV, is highest (0.90) at +0.85 eV. Within 1.5 eV of the Fermi level it is lowest (0.23) at the lower end of that range."]}, "run_times": {"this_property": ["Our DFT code, r²SCAN single point with density of states (9 atoms, 9×9×9 k-mesh, 16×16×16 k-mesh for the density of states): 88 s on 16 vCPUs (AMD EPYC)."]}}